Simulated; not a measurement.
{"material": "amorphous Be₂Nb₂O₇ on 4H-SiC", "family": "amorphous insulators on GaN and silicon carbide", "design": {"channel": "4H-SiC", "host": "Nb", "guest": "Be", "share": 0.5, "nitrogen": 0}, "what": "one periodic stack of amorphous Be₂Nb₂O₇ and 4H-SiC(0001), with two interfaces", "formula": "Be20Nb20C120H24O82Si120", "method": "Quenched from the melt with the learned potential PET-MAD, and partly relaxed in r²SCAN with the channel's inner planes held. The barriers use this stack's line-up, HSE06 edges for the channel, and dielectric-dependent PBE0 edges for the vibrating glass. The channel is two mirrored halves, whose backs are capped with hydrogen and face each other across a gap.", "check_against_measurements": {"summary": "Barriers for holes were compared with 18 photoemission values from three groups, mostly of simple oxides on GaN. A change of insulator within one group's values was 0.63 eV off, against 1.03 eV for predicting no change, but among the metal oxides alone it was hardly better than predicting no change. Barriers for electrons failed the same check (1.6 eV off, no better than no change), and oxynitrides, the interface's own dipole and the other properties are unchecked.", "properties": {"barrier for holes": {"bar": "missed, with an error in a change of 0.63 eV, where 0.5 was allowed and predicting no change gives 1.03", "least_change_taken_as_resolved": "0.65 eV"}}, "failed": {"barrier for electrons": "an error in a change of 1.63 eV, against a bar of 0.50 and 1.60 for predicting no change"}}, "known_limit": "Against 12 measured cases on GaN and SiC, ten of this method's conduction edges were within about 0.8 eV, as often high as low. MgO's was about 3 eV too low, and that of an oxide of Al and Ti 1.5 eV too high. So a change in the barrier for electrons between insulators was no better than predicting none.", "caveats": ["By our own rule, a cell is partly crystallised if its cations' strongest Bragg peak is over half a perfect crystal's. Glassy ones have 0.15 to 0.4 of it, and some lie between.", "The hybrid's gaps of these glasses can miss those of real films by about 2 eV either way. Silica's is 9.9 eV against a measured 8.9 (Afanas'ev and Stesmans, 2000), and MgO's barriers on GaN are 2.3 eV for holes and 0.1 for electrons, against a measured 1.2 and 2.8 (Supardan and colleagues, 2019)."], "quench_ps": 14.4, "partly_crystallised": false, "strongest_bragg_peak_of_the_cations": 0.183, "barriers_ev": {"electrons": -0.382, "holes": 2.803}, "r2scan_gap_at_one_k_point_ev": 1.455, "largest_force_left_ev_angstrom": 0.05, "structure_from_learned_potential": {"lattice_angstrom": [[9.228, 5.328, 0.0], [-9.228, 5.328, 0.0], [0.0, 0.0, 45.972]], "sites_fractional": [["Si", 0.9958, 0.5012, 0.5961], ["Si", 0.1626, 0.8361, 0.5976], ["Si", 0.9972, 0.9993, 0.596], ["Si", 0.1619, 0.335, 0.5964], ["Si", 0.3277, 0.6649, 0.5966], ["Si", 0.3328, 0.1718, 0.5959], ["Si", 0.4974, 0.4992, 0.5959], ["Si", 0.668, 0.8367, 0.5963], ["Si", 0.502, 0.0021, 0.5967], ["Si", 0.6681, 0.3347, 0.5962], ["Si", 0.8314, 0.6658, 0.5984], ["Si", 0.8296, 0.1652, 0.5966], ["C", 0.1639, 0.6691, 0.5831], ["C", 0.3329, 0.002, 0.5837], ["C", 0.1638, 0.1683, 0.5829], ["C", 0.3303, 0.4996, 0.5826], ["C", 0.4975, 0.8318, 0.5835], ["C", 0.4998, 0.3344, 0.5824], ["C", 0.666, 0.6675, 0.5837], ["C", 0.8331, 0.0016, 0.5818], ["C", 0.6657, 0.1669, 0.5821], ["C", 0.8328, 0.5034, 0.582], ["C", 0.9962, 0.8326, 0.5829], ["C", 0.996, 0.3338, 0.5828], ["Si", 0.1659, 0.6674, 0.5418], ["Si", 0.3334, 0.0003, 0.542], ["Si", 0.1659, 0.167, 0.5416], ["Si", 0.3327, 0.4999, 0.5415], ["Si", 0.4995, 0.8329, 0.5419], ["Si", 0.5001, 0.3334, 0.5415], ["Si", 0.6671, 0.6669, 0.542], ["Si", 0.8334, 0.0004, 0.5413], ["Si", 0.6666, 0.1667, 0.5415], ["Si", 0.8335, 0.5011, 0.5415], ["Si", 0.9988, 0.8324, 0.5418], ["Si", 0.9989, 0.3331, 0.5416], ["C", 0.1667, 0.5, 0.5278], ["C", 0.3333, 0.8333, 0.5278], ["C", 0.1667, 1.0, 0.5278], ["C", 0.3333, 0.3333, 0.5278], ["C", 0.5, 0.6667, 0.5278], ["C", 0.5, 0.1667, 0.5278], ["C", 0.6667, 0.5, 0.5278], ["C", 0.8333, 0.8333, 0.5278], ["C", 0.6667, 1.0, 0.5278], ["C", 0.8333, 0.3333, 0.5278], ["C", 0.0, 0.6667, 0.5278], ["C", 0.0, 0.1667, 0.5278], ["Si", 0.1667, 0.5, 0.4866], ["Si", 0.3333, 0.8333, 0.4866], ["Si", 0.1667, 1.0, 0.4866], ["Si", 0.3333, 0.3333, 0.4866], ["Si", 0.5, 0.6667, 0.4866], ["Si", 0.5, 0.1667, 0.4866], ["Si", 0.6667, 0.5, 0.4866], ["Si", 0.8333, 0.8333, 0.4866], ["Si", 0.6667, 1.0, 0.4866], ["Si", 0.8333, 0.3333, 0.4866], ["Si", 0.0, 0.6667, 0.4866], ["Si", 0.0, 0.1667, 0.4866], ["C", 0.1667, 0.6667, 0.4729], ["C", 0.3333, 0.0, 0.4729], ["C", 0.1667, 0.1667, 0.4729], ["C", 0.3333, 0.5, 0.4729], ["C", 0.5, 0.8333, 0.4729], ["C", 0.5, 0.3333, 0.4729], ["C", 0.6667, 0.6667, 0.4729], ["C", 0.8333, 0.0, 0.4729], ["C", 0.6667, 0.1667, 0.4729], ["C", 0.8333, 0.5, 0.4729], ["C", 0.0, 0.8333, 0.4729], ["C", 0.0, 0.3333, 0.4729], ["Si", 0.1667, 0.6667, 0.4318], ["Si", 0.3333, 0.0, 0.4318], ["Si", 0.1667, 0.1667, 0.4318], ["Si", 0.3333, 0.5, 0.4318], ["Si", 0.5, 0.8333, 0.4318], ["Si", 0.5, 0.3333, 0.4318], ["Si", 0.6667, 0.6667, 0.4318], ["Si", 0.8333, 0.0, 0.4318], ["Si", 0.6667, 0.1667, 0.4318], ["Si", 0.8333, 0.5, 0.4318], ["Si", 0.0, 0.8333, 0.4318], ["Si", 0.0, 0.3333, 0.4318], ["C", 1.0, 0.5, 0.4182], ["C", 0.1667, 0.8333, 0.4182], ["C", 0.0, 0.0, 0.4182], ["C", 0.1667, 0.3333, 0.4182], ["C", 0.3333, 0.6667, 0.4182], ["C", 0.3333, 0.1667, 0.4182], ["C", 0.5, 0.5, 0.4182], ["C", 0.6667, 0.8333, 0.4182], ["C", 0.5, 1.0, 0.4182], ["C", 0.6667, 0.3333, 0.4182], ["C", 0.8333, 0.6667, 0.4182], ["C", 0.8333, 0.1667, 0.4182], ["Si", 1.0, 0.5, 0.377], ["Si", 0.1667, 0.8333, 0.377], ["Si", 0.0, 0.0, 0.377], ["Si", 0.1667, 0.3333, 0.377], ["Si", 0.3333, 0.6667, 0.377], ["Si", 0.3333, 0.1667, 0.377], ["Si", 0.5, 0.5, 0.377], ["Si", 0.6667, 0.8333, 0.377], ["Si", 0.5, 1.0, 0.377], ["Si", 0.6667, 0.3333, 0.377], ["Si", 0.8333, 0.6667, 0.377], ["Si", 0.8333, 0.1667, 0.377], ["C", 0.1667, 0.6667, 0.3633], ["C", 0.3333, 0.0, 0.3633], ["C", 0.1667, 0.1667, 0.3633], ["C", 0.3333, 0.5, 0.3633], ["C", 0.5, 0.8333, 0.3633], ["C", 0.5, 0.3333, 0.3633], ["C", 0.6667, 0.6667, 0.3633], ["C", 0.8333, 0.0, 0.3633], ["C", 0.6667, 0.1667, 0.3633], ["C", 0.8333, 0.5, 0.3633], ["C", 0.0, 0.8333, 0.3633], ["C", 0.0, 0.3333, 0.3633], ["H", 0.1667, 0.6667, 0.34], ["H", 0.3333, 0.0, 0.34], ["H", 0.1667, 0.1667, 0.34], ["H", 0.3333, 0.5, 0.34], ["H", 0.5, 0.8333, 0.34], ["H", 0.5, 0.3333, 0.34], ["H", 0.6667, 0.6667, 0.34], ["H", 0.8333, 0.0, 0.34], ["H", 0.6667, 0.1667, 0.34], ["H", 0.8333, 0.5, 0.34], ["H", 0.0, 0.8333, 0.34], ["H", 0.0, 0.3333, 0.34], ["Si", 0.9934, 0.4955, 0.9982], ["Si", 0.1723, 0.837, 0.0002], ["Si", 0.0058, 0.0043, 0.0006], ["Si", 0.165, 0.3349, 0.0004], ["Si", 0.3334, 0.6711, 0.0004], ["Si", 0.3331, 0.1723, 0.0013], ["Si", 0.4992, 0.5012, 0.0006], ["Si", 0.6615, 0.8288, 0.9993], ["Si", 0.5052, 0.0052, 0.0001], ["Si", 0.6632, 0.3401, 0.0006], ["Si", 0.8355, 0.6751, 0.9986], ["Si", 0.8342, 0.1668, 0.001], ["C", 0.163, 0.6648, 0.0128], ["C", 0.3374, 0.005, 0.0136], ["C", 0.1665, 0.1696, 0.015], ["C", 0.3329, 0.5033, 0.0135], ["C", 0.5005, 0.8369, 0.0142], ["C", 0.4979, 0.336, 0.0154], ["C", 0.6669, 0.667, 0.0138], ["C", 0.8326, 0.9975, 0.0127], ["C", 0.6687, 0.1723, 0.0137], ["C", 0.833, 0.5056, 0.0127], ["C", 0.0038, 0.8365, 0.0135], ["C", 0.9988, 0.334, 0.014], ["Si", 0.1655, 0.6658, 0.0542], ["Si", 0.3342, 0.0009, 0.0547], ["Si", 0.1665, 0.1671, 0.0553], ["Si", 0.3332, 0.5006, 0.0546], ["Si", 0.5002, 0.834, 0.0548], ["Si", 0.4997, 0.3339, 0.0554], ["Si", 0.6669, 0.6666, 0.0546], ["Si", 0.833, 0.9992, 0.0543], ["Si", 0.6668, 0.1677, 0.0547], ["Si", 0.8335, 0.5014, 0.0541], ["Si", 0.0006, 0.8335, 0.0545], ["Si", 0.9998, 0.3337, 0.0547], ["C", 0.1667, 0.5, 0.0683], ["C", 0.3333, 0.8333, 0.0683], ["C", 0.1667, 1.0, 0.0683], ["C", 0.3333, 0.3333, 0.0683], ["C", 0.5, 0.6667, 0.0683], ["C", 0.5, 0.1667, 0.0683], ["C", 0.6667, 0.5, 0.0683], ["C", 0.8333, 0.8333, 0.0683], ["C", 0.6667, 1.0, 0.0683], ["C", 0.8333, 0.3333, 0.0683], ["C", 0.0, 0.6667, 0.0683], ["C", 0.0, 0.1667, 0.0683], ["Si", 0.1667, 0.5, 0.1095], ["Si", 0.3333, 0.8333, 0.1095], ["Si", 0.1667, 1.0, 0.1095], ["Si", 0.3333, 0.3333, 0.1095], ["Si", 0.5, 0.6667, 0.1095], ["Si", 0.5, 0.1667, 0.1095], ["Si", 0.6667, 0.5, 0.1095], ["Si", 0.8333, 0.8333, 0.1095], ["Si", 0.6667, 1.0, 0.1095], ["Si", 0.8333, 0.3333, 0.1095], ["Si", 0.0, 0.6667, 0.1095], ["Si", 0.0, 0.1667, 0.1095], ["C", 0.1667, 0.6667, 0.1233], ["C", 0.3333, 0.0, 0.1233], ["C", 0.1667, 0.1667, 0.1233], ["C", 0.3333, 0.5, 0.1233], ["C", 0.5, 0.8333, 0.1233], ["C", 0.5, 0.3333, 0.1233], ["C", 0.6667, 0.6667, 0.1233], ["C", 0.8333, 0.0, 0.1233], ["C", 0.6667, 0.1667, 0.1233], ["C", 0.8333, 0.5, 0.1233], ["C", 0.0, 0.8333, 0.1233], ["C", 0.0, 0.3333, 0.1233], ["Si", 0.1667, 0.6667, 0.1643], ["Si", 0.3333, 0.0, 0.1643], ["Si", 0.1667, 0.1667, 0.1643], ["Si", 0.3333, 0.5, 0.1643], ["Si", 0.5, 0.8333, 0.1643], ["Si", 0.5, 0.3333, 0.1643], ["Si", 0.6667, 0.6667, 0.1643], ["Si", 0.8333, 0.0, 0.1643], ["Si", 0.6667, 0.1667, 0.1643], ["Si", 0.8333, 0.5, 0.1643], ["Si", 0.0, 0.8333, 0.1643], ["Si", 0.0, 0.3333, 0.1643], ["C", 1.0, 0.5, 0.1779], ["C", 0.1667, 0.8333, 0.1779], ["C", 0.0, 0.0, 0.1779], ["C", 0.1667, 0.3333, 0.1779], ["C", 0.3333, 0.6667, 0.1779], ["C", 0.3333, 0.1667, 0.1779], ["C", 0.5, 0.5, 0.1779], ["C", 0.6667, 0.8333, 0.1779], ["C", 0.5, 1.0, 0.1779], ["C", 0.6667, 0.3333, 0.1779], ["C", 0.8333, 0.6667, 0.1779], ["C", 0.8333, 0.1667, 0.1779], ["Si", 1.0, 0.5, 0.2191], ["Si", 0.1667, 0.8333, 0.2191], ["Si", 0.0, 0.0, 0.2191], ["Si", 0.1667, 0.3333, 0.2191], ["Si", 0.3333, 0.6667, 0.2191], ["Si", 0.3333, 0.1667, 0.2191], ["Si", 0.5, 0.5, 0.2191], ["Si", 0.6667, 0.8333, 0.2191], ["Si", 0.5, 1.0, 0.2191], ["Si", 0.6667, 0.3333, 0.2191], ["Si", 0.8333, 0.6667, 0.2191], ["Si", 0.8333, 0.1667, 0.2191], ["C", 0.1667, 0.6667, 0.2328], ["C", 0.3333, 0.0, 0.2328], ["C", 0.1667, 0.1667, 0.2328], ["C", 0.3333, 0.5, 0.2328], ["C", 0.5, 0.8333, 0.2328], ["C", 0.5, 0.3333, 0.2328], ["C", 0.6667, 0.6667, 0.2328], ["C", 0.8333, 0.0, 0.2328], ["C", 0.6667, 0.1667, 0.2328], ["C", 0.8333, 0.5, 0.2328], ["C", 0.0, 0.8333, 0.2328], ["C", 0.0, 0.3333, 0.2328], ["H", 0.1667, 0.6667, 0.2561], ["H", 0.3333, 0.0, 0.2561], ["H", 0.1667, 0.1667, 0.2561], ["H", 0.3333, 0.5, 0.2561], ["H", 0.5, 0.8333, 0.2561], ["H", 0.5, 0.3333, 0.2561], ["H", 0.6667, 0.6667, 0.2561], ["H", 0.8333, 0.0, 0.2561], ["H", 0.6667, 0.1667, 0.2561], ["H", 0.8333, 0.5, 0.2561], ["H", 0.0, 0.8333, 0.2561], ["H", 0.0, 0.3333, 0.2561], ["O", 0.1535, 0.8506, 0.6327], ["Nb", 0.9976, 0.7418, 0.7303], ["O", 0.5198, 0.3137, 0.9202], ["O", 0.1217, 0.7022, 0.7665], ["O", 0.4513, 0.3451, 0.864], ["O", 0.8149, 0.5272, 0.9209], ["O", 0.8934, 0.0249, 0.7677], ["O", 0.69, 0.3496, 0.6305], ["O", 0.4608, 0.5388, 0.7508], ["O", 0.9091, 0.8291, 0.9162], ["O", 0.6948, 0.8211, 0.7328], ["O", 0.4741, 0.8067, 0.9178], ["O", 0.2015, 0.1536, 0.8206], ["Be", 0.686, 0.3622, 0.9318], ["O", 0.5305, 0.1231, 0.8652], ["Nb", 0.923, 0.5643, 0.8299], ["O", 0.1819, 0.2239, 0.9207], ["O", 0.819, 0.1466, 0.6322], ["Be", 0.5042, 0.4413, 0.7697], ["O", 0.6803, 0.511, 0.7781], ["O", 0.7428, 0.2541, 0.9279], ["Nb", 0.3364, 0.8506, 0.9357], ["O", 0.5337, 0.205, 0.8071], ["O", 0.8972, 0.7768, 0.7616], ["Nb", 0.0425, 0.1355, 0.7916], ["Nb", 0.394, 0.4446, 0.8391], ["Be", 0.8132, 0.867, 0.7579], ["O", 0.2316, 0.0836, 0.8809], ["O", 0.8296, 0.6469, 0.6345], ["O", 0.4176, 0.7457, 0.7889], ["O", 0.1865, 0.135, 0.7662], ["Be", 0.7913, 0.6651, 0.9251], ["Be", 0.7528, 0.8164, 0.6986], ["O", 0.6561, 0.6602, 0.6819], ["Be", 0.921, 0.3315, 0.7919], ["O", 0.4683, 0.3494, 0.6883], ["O", 0.8546, 0.6857, 0.8203], ["Nb", 0.6725, 0.3259, 0.7753], ["O", 0.1366, 0.6756, 0.8261], ["Be", 0.8243, 0.4878, 0.642], ["O", 0.9029, 0.4681, 0.7933], ["Nb", 0.7067, 0.8474, 0.8285], ["O", 0.6334, 0.3473, 0.9661], ["Be", 0.9245, 0.1126, 0.8562], ["O", 0.9778, 0.0712, 0.8827], ["O", 0.799, 0.4968, 0.6769], ["Nb", 0.3352, 0.1625, 0.7929], ["Be", 0.945, 0.8661, 0.948], ["O", 0.9929, 0.3849, 0.6867], ["Nb", 0.5092, 0.725, 0.7534], ["O", 0.766, 0.8271, 0.8687], ["Nb", 0.9923, 0.5306, 0.9101], ["O", 0.3449, 0.6882, 0.965], ["O", 0.0312, 0.013, 0.9647], ["Nb", 0.3237, 0.8335, 0.6961], ["O", 0.6896, 0.7668, 0.7897], ["O", 0.1558, 0.3146, 0.9655], ["O", 0.5076, 0.8699, 0.6818], ["O", 0.3454, 0.9996, 0.6779], ["Be", 0.8462, 0.9401, 0.6472], ["O", 0.9677, 0.4641, 0.9634], ["O", 0.48, 0.2807, 0.7603], ["O", 0.3203, 0.1825, 0.6314], ["Nb", 0.2029, 0.0262, 0.6571], ["Be", 0.6355, 0.6842, 0.8785], ["O", 0.7957, 0.9566, 0.6784], ["Be", 0.1749, 0.1777, 0.9525], ["O", 0.3005, 0.6428, 0.6319], ["O", 0.9016, 0.0193, 0.8264], ["O", 0.1513, 0.3523, 0.6322], ["O", 0.8406, 0.1948, 0.8546], ["O", 0.3209, 0.5071, 0.9225], ["Be", 0.8, 0.6498, 0.6723], ["O", 0.3804, 0.0122, 0.9158], ["O", 0.4934, 0.4911, 0.9647], ["Nb", 0.8254, 0.3705, 0.7008], ["O", 0.7598, 0.2113, 0.7959], ["Be", 0.6759, 0.1263, 0.9492], ["O", 0.7344, 0.2927, 0.7401], ["O", 0.4884, 0.4928, 0.6313], ["O", 0.5234, 0.0128, 0.964], ["O", 0.7513, 0.3854, 0.8412], ["Nb", 0.4727, 0.4961, 0.6721], ["Be", 0.8984, 0.3081, 0.945], ["Nb", 0.4886, 0.6523, 0.936], ["O", 0.2023, 0.8507, 0.9652], ["O", 0.5239, 0.0064, 0.632], ["O", 0.9767, 0.5551, 0.8708], ["O", 0.1617, 0.7006, 0.9168], ["Be", 0.1718, 0.3625, 0.9291], ["O", 0.9939, 0.9922, 0.632], ["Be", 0.1313, 0.1351, 0.8938], ["O", 0.0511, 0.3113, 0.7919], ["Nb", 0.6817, 0.1833, 0.8372], ["O", 0.5464, 0.6442, 0.8485], ["O", 0.931, 0.5493, 0.7265], ["Nb", 0.4228, 0.1817, 0.8888], ["Nb", 0.2516, 0.7722, 0.7939], ["O", 0.3302, 0.1966, 0.966], ["O", 0.6383, 0.7998, 0.9646], ["O", 0.2982, 0.498, 0.6831], ["Nb", 0.6652, 0.024, 0.6607], ["O", 0.9863, 0.4997, 0.6324], ["O", 0.1192, 0.0606, 0.6853], ["Nb", 0.1572, 0.4969, 0.6579], ["O", 0.6311, 0.6382, 0.9108], ["O", 0.3892, 0.7624, 0.7312], ["Be", 0.7855, 0.6746, 0.7872], ["O", 0.8486, 0.7115, 0.9634], ["O", 0.6916, 0.8583, 0.6316], ["Be", 0.479, 0.3328, 0.9528], ["O", 0.2274, 0.4201, 0.8494], ["O", 0.6176, 0.9503, 0.8309], ["O", 0.8974, 0.7686, 0.6988], ["O", 0.1771, 0.673, 0.6798], ["O", 0.2949, 0.9651, 0.7963], ["O", 0.8248, 0.1626, 0.9654], ["O", 0.41, 0.3929, 0.7998], ["Be", 0.8929, 0.9108, 0.8904], ["O", 0.6995, 0.179, 0.6858], ["O", 0.1934, 0.8641, 0.7227], ["O", 0.0258, 0.3756, 0.919]]}, "structure_after_r2scan": {"lattice_angstrom": [[9.228, 5.328, 0.0], [-9.228, 5.328, 0.0], [0.0, 0.0, 45.972]], "sites_fractional": [["Si", 0.9983, 0.4983, 0.5957], ["Si", 0.1637, 0.8323, 0.5969], ["Si", 0.9987, 0.9962, 0.5957], ["Si", 0.1637, 0.3319, 0.5955], ["Si", 0.3288, 0.6624, 0.5959], ["Si", 0.3336, 0.168, 0.5958], ["Si", 0.4993, 0.4975, 0.5957], ["Si", 0.6695, 0.8339, 0.5959], ["Si", 0.5022, 0.999, 0.5958], ["Si", 0.669, 0.3317, 0.5958], ["Si", 0.8335, 0.6622, 0.5982], ["Si", 0.8311, 0.1629, 0.5959], ["C", 0.1652, 0.6664, 0.5827], ["C", 0.3337, 0.9993, 0.5834], ["C", 0.1651, 0.1654, 0.5828], ["C", 0.3323, 0.4977, 0.5824], ["C", 0.4986, 0.8294, 0.5833], ["C", 0.5005, 0.3321, 0.5826], ["C", 0.6678, 0.6653, 0.5837], ["C", 0.8346, 0.9993, 0.5817], ["C", 0.6664, 0.1644, 0.5819], ["C", 0.8342, 0.5002, 0.5819], ["C", 0.9973, 0.8297, 0.5827], ["C", 0.9975, 0.3312, 0.5825], ["Si", 0.166, 0.6668, 0.5416], ["Si", 0.3336, 0.9999, 0.5418], ["Si", 0.166, 0.1664, 0.5415], ["Si", 0.3331, 0.4995, 0.5413], ["Si", 0.4996, 0.8323, 0.5417], ["Si", 0.5001, 0.3329, 0.5415], ["Si", 0.6675, 0.6665, 0.5419], ["Si", 0.8337, 1.0, 0.5412], ["Si", 0.6667, 0.1663, 0.5413], ["Si", 0.8339, 0.5007, 0.5414], ["Si", 0.9988, 0.8318, 0.5417], ["Si", 0.999, 0.3327, 0.5414], ["C", 0.1667, 0.5, 0.5278], ["C", 0.3333, 0.8333, 0.5278], ["C", 0.1667, 1.0, 0.5278], ["C", 0.3333, 0.3333, 0.5278], ["C", 0.5, 0.6667, 0.5278], ["C", 0.5, 0.1667, 0.5278], ["C", 0.6667, 0.5, 0.5278], ["C", 0.8333, 0.8333, 0.5278], ["C", 0.6667, 1.0, 0.5278], ["C", 0.8333, 0.3333, 0.5278], ["C", 0.0, 0.6667, 0.5278], ["C", 0.0, 0.1667, 0.5278], ["Si", 0.1667, 0.5, 0.4866], ["Si", 0.3333, 0.8333, 0.4866], ["Si", 0.1667, 1.0, 0.4866], ["Si", 0.3333, 0.3333, 0.4866], ["Si", 0.5, 0.6667, 0.4866], ["Si", 0.5, 0.1667, 0.4866], ["Si", 0.6667, 0.5, 0.4866], ["Si", 0.8333, 0.8333, 0.4866], ["Si", 0.6667, 1.0, 0.4866], ["Si", 0.8333, 0.3333, 0.4866], ["Si", 0.0, 0.6667, 0.4866], ["Si", 0.0, 0.1667, 0.4866], ["C", 0.1667, 0.6667, 0.4729], ["C", 0.3333, 0.0, 0.4729], ["C", 0.1667, 0.1667, 0.4729], ["C", 0.3333, 0.5, 0.4729], ["C", 0.5, 0.8333, 0.4729], ["C", 0.5, 0.3333, 0.4729], ["C", 0.6667, 0.6667, 0.4729], ["C", 0.8333, 0.0, 0.4729], ["C", 0.6667, 0.1667, 0.4729], ["C", 0.8333, 0.5, 0.4729], ["C", 0.0, 0.8333, 0.4729], ["C", 0.0, 0.3333, 0.4729], ["Si", 0.1667, 0.6667, 0.4318], ["Si", 0.3333, 0.0, 0.4318], ["Si", 0.1667, 0.1667, 0.4318], ["Si", 0.3333, 0.5, 0.4318], ["Si", 0.5, 0.8333, 0.4318], ["Si", 0.5, 0.3333, 0.4318], ["Si", 0.6667, 0.6667, 0.4318], ["Si", 0.8333, 0.0, 0.4318], ["Si", 0.6667, 0.1667, 0.4318], ["Si", 0.8333, 0.5, 0.4318], ["Si", 0.0, 0.8333, 0.4318], ["Si", 0.0, 0.3333, 0.4318], ["C", 1.0, 0.5, 0.4182], ["C", 0.1667, 0.8333, 0.4182], ["C", 0.0, 0.0, 0.4182], ["C", 0.1667, 0.3333, 0.4182], ["C", 0.3333, 0.6667, 0.4182], ["C", 0.3333, 0.1667, 0.4182], ["C", 0.5, 0.5, 0.4182], ["C", 0.6667, 0.8333, 0.4182], ["C", 0.5, 1.0, 0.4182], ["C", 0.6667, 0.3333, 0.4182], ["C", 0.8333, 0.6667, 0.4182], ["C", 0.8333, 0.1667, 0.4182], ["Si", 1.0, 0.5, 0.377], ["Si", 0.1667, 0.8333, 0.377], ["Si", 0.0, 0.0, 0.377], ["Si", 0.1667, 0.3333, 0.377], ["Si", 0.3333, 0.6667, 0.377], ["Si", 0.3333, 0.1667, 0.377], ["Si", 0.5, 0.5, 0.377], ["Si", 0.6667, 0.8333, 0.377], ["Si", 0.5, 1.0, 0.377], ["Si", 0.6667, 0.3333, 0.377], ["Si", 0.8333, 0.6667, 0.377], ["Si", 0.8333, 0.1667, 0.377], ["C", 0.1667, 0.6667, 0.3633], ["C", 0.3333, 0.0, 0.3633], ["C", 0.1667, 0.1667, 0.3633], ["C", 0.3333, 0.5, 0.3633], ["C", 0.5, 0.8333, 0.3633], ["C", 0.5, 0.3333, 0.3633], ["C", 0.6667, 0.6667, 0.3633], ["C", 0.8333, 0.0, 0.3633], ["C", 0.6667, 0.1667, 0.3633], ["C", 0.8333, 0.5, 0.3633], ["C", 0.0, 0.8333, 0.3633], ["C", 0.0, 0.3333, 0.3633], ["H", 0.1667, 0.6667, 0.34], ["H", 0.3333, 0.0, 0.34], ["H", 0.1667, 0.1667, 0.34], ["H", 0.3333, 0.5, 0.34], ["H", 0.5, 0.8333, 0.34], ["H", 0.5, 0.3333, 0.34], ["H", 0.6667, 0.6667, 0.34], ["H", 0.8333, 0.0, 0.34], ["H", 0.6667, 0.1667, 0.34], ["H", 0.8333, 0.5, 0.34], ["H", 0.0, 0.8333, 0.34], ["H", 0.0, 0.3333, 0.34], ["Si", 0.9936, 0.4946, 0.9978], ["Si", 0.1722, 0.8357, 0.0001], ["Si", 0.0057, 0.0033, 0.0005], ["Si", 0.1652, 0.3336, 0.0002], ["Si", 0.3336, 0.6698, 0.0003], ["Si", 0.3331, 0.171, 0.0011], ["Si", 0.4998, 0.5004, 0.0006], ["Si", 0.6614, 0.8276, 0.9993], ["Si", 0.5048, 0.0037, 0.0002], ["Si", 0.6633, 0.3386, 0.0008], ["Si", 0.8356, 0.674, 0.9986], ["Si", 0.834, 0.1655, 0.0009], ["C", 0.163, 0.6637, 0.0125], ["C", 0.3371, 0.004, 0.0133], ["C", 0.1667, 0.1688, 0.0148], ["C", 0.333, 0.5021, 0.0131], ["C", 0.5003, 0.8358, 0.014], ["C", 0.4981, 0.335, 0.0151], ["C", 0.6672, 0.6663, 0.0136], ["C", 0.8326, 0.9967, 0.0124], ["C", 0.6687, 0.1711, 0.0135], ["C", 0.8334, 0.5045, 0.0123], ["C", 0.004, 0.8356, 0.0132], ["C", 0.9991, 0.3334, 0.0136], ["Si", 0.1653, 0.6654, 0.0542], ["Si", 0.3342, 0.0008, 0.0547], ["Si", 0.1665, 0.1669, 0.0552], ["Si", 0.3331, 0.5003, 0.0545], ["Si", 0.5002, 0.8338, 0.0548], ["Si", 0.4995, 0.3337, 0.0554], ["Si", 0.6669, 0.6663, 0.0546], ["Si", 0.833, 0.9988, 0.0543], ["Si", 0.6668, 0.1675, 0.0548], ["Si", 0.8336, 0.5013, 0.0541], ["Si", 0.0007, 0.8334, 0.0545], ["Si", 0.9999, 0.3336, 0.0546], ["C", 0.1667, 0.5, 0.0683], ["C", 0.3333, 0.8333, 0.0683], ["C", 0.1667, 1.0, 0.0683], ["C", 0.3333, 0.3333, 0.0683], ["C", 0.5, 0.6667, 0.0683], ["C", 0.5, 0.1667, 0.0683], ["C", 0.6667, 0.5, 0.0683], ["C", 0.8333, 0.8333, 0.0683], ["C", 0.6667, 1.0, 0.0683], ["C", 0.8333, 0.3333, 0.0683], ["C", 0.0, 0.6667, 0.0683], ["C", 0.0, 0.1667, 0.0683], ["Si", 0.1667, 0.5, 0.1095], ["Si", 0.3333, 0.8333, 0.1095], ["Si", 0.1667, 1.0, 0.1095], ["Si", 0.3333, 0.3333, 0.1095], ["Si", 0.5, 0.6667, 0.1095], ["Si", 0.5, 0.1667, 0.1095], ["Si", 0.6667, 0.5, 0.1095], ["Si", 0.8333, 0.8333, 0.1095], ["Si", 0.6667, 1.0, 0.1095], ["Si", 0.8333, 0.3333, 0.1095], ["Si", 0.0, 0.6667, 0.1095], ["Si", 0.0, 0.1667, 0.1095], ["C", 0.1667, 0.6667, 0.1233], ["C", 0.3333, 0.0, 0.1233], ["C", 0.1667, 0.1667, 0.1233], ["C", 0.3333, 0.5, 0.1233], ["C", 0.5, 0.8333, 0.1233], ["C", 0.5, 0.3333, 0.1233], ["C", 0.6667, 0.6667, 0.1233], ["C", 0.8333, 0.0, 0.1233], ["C", 0.6667, 0.1667, 0.1233], ["C", 0.8333, 0.5, 0.1233], ["C", 0.0, 0.8333, 0.1233], ["C", 0.0, 0.3333, 0.1233], ["Si", 0.1667, 0.6667, 0.1643], ["Si", 0.3333, 0.0, 0.1643], ["Si", 0.1667, 0.1667, 0.1643], ["Si", 0.3333, 0.5, 0.1643], ["Si", 0.5, 0.8333, 0.1643], ["Si", 0.5, 0.3333, 0.1643], ["Si", 0.6667, 0.6667, 0.1643], ["Si", 0.8333, 0.0, 0.1643], ["Si", 0.6667, 0.1667, 0.1643], ["Si", 0.8333, 0.5, 0.1643], ["Si", 0.0, 0.8333, 0.1643], ["Si", 0.0, 0.3333, 0.1643], ["C", 1.0, 0.5, 0.1779], ["C", 0.1667, 0.8333, 0.1779], ["C", 0.0, 0.0, 0.1779], ["C", 0.1667, 0.3333, 0.1779], ["C", 0.3333, 0.6667, 0.1779], ["C", 0.3333, 0.1667, 0.1779], ["C", 0.5, 0.5, 0.1779], ["C", 0.6667, 0.8333, 0.1779], ["C", 0.5, 1.0, 0.1779], ["C", 0.6667, 0.3333, 0.1779], ["C", 0.8333, 0.6667, 0.1779], ["C", 0.8333, 0.1667, 0.1779], ["Si", 1.0, 0.5, 0.2191], ["Si", 0.1667, 0.8333, 0.2191], ["Si", 0.0, 0.0, 0.2191], ["Si", 0.1667, 0.3333, 0.2191], ["Si", 0.3333, 0.6667, 0.2191], ["Si", 0.3333, 0.1667, 0.2191], ["Si", 0.5, 0.5, 0.2191], ["Si", 0.6667, 0.8333, 0.2191], ["Si", 0.5, 1.0, 0.2191], ["Si", 0.6667, 0.3333, 0.2191], ["Si", 0.8333, 0.6667, 0.2191], ["Si", 0.8333, 0.1667, 0.2191], ["C", 0.1667, 0.6667, 0.2328], ["C", 0.3333, 0.0, 0.2328], ["C", 0.1667, 0.1667, 0.2328], ["C", 0.3333, 0.5, 0.2328], ["C", 0.5, 0.8333, 0.2328], ["C", 0.5, 0.3333, 0.2328], ["C", 0.6667, 0.6667, 0.2328], ["C", 0.8333, 0.0, 0.2328], ["C", 0.6667, 0.1667, 0.2328], ["C", 0.8333, 0.5, 0.2328], ["C", 0.0, 0.8333, 0.2328], ["C", 0.0, 0.3333, 0.2328], ["H", 0.1667, 0.6667, 0.2561], ["H", 0.3333, 0.0, 0.2561], ["H", 0.1667, 0.1667, 0.2561], ["H", 0.3333, 0.5, 0.2561], ["H", 0.5, 0.8333, 0.2561], ["H", 0.5, 0.3333, 0.2561], ["H", 0.6667, 0.6667, 0.2561], ["H", 0.8333, 0.0, 0.2561], ["H", 0.6667, 0.1667, 0.2561], ["H", 0.8333, 0.5, 0.2561], ["H", 0.0, 0.8333, 0.2561], ["H", 0.0, 0.3333, 0.2561], ["O", 0.1542, 0.8411, 0.6321], ["Nb", 0.0191, 0.7217, 0.7294], ["O", 0.5247, 0.3139, 0.9199], ["O", 0.1391, 0.6566, 0.7638], ["O", 0.5056, 0.3441, 0.8614], ["O", 0.8164, 0.5257, 0.9209], ["O", 0.9151, 0.0069, 0.7649], ["O", 0.6918, 0.3437, 0.6301], ["O", 0.4764, 0.5157, 0.7498], ["O", 0.9206, 0.8262, 0.916], ["O", 0.7037, 0.8094, 0.7319], ["O", 0.4734, 0.8017, 0.9174], ["O", 0.2046, 0.1049, 0.8162], ["Be", 0.6905, 0.3628, 0.9326], ["O", 0.5498, 0.1087, 0.8655], ["Nb", 0.9335, 0.5495, 0.8298], ["O", 0.1805, 0.2193, 0.9201], ["O", 0.8202, 0.1443, 0.6317], ["Be", 0.5189, 0.4184, 0.7695], ["O", 0.6939, 0.4911, 0.7771], ["O", 0.7434, 0.2521, 0.9273], ["Nb", 0.3383, 0.8454, 0.9365], ["O", 0.5443, 0.1717, 0.8052], ["O", 0.9082, 0.7552, 0.7589], ["Nb", 0.064, 0.1203, 0.7885], ["Nb", 0.4233, 0.4268, 0.8391], ["Be", 0.8281, 0.8489, 0.7552], ["O", 0.2634, 0.107, 0.8784], ["O", 0.8345, 0.6394, 0.6344], ["O", 0.4249, 0.7086, 0.7901], ["O", 0.2117, 0.1355, 0.7627], ["Be", 0.7973, 0.6656, 0.9262], ["Be", 0.7255, 0.8181, 0.697], ["O", 0.6808, 0.6641, 0.6824], ["Be", 0.9398, 0.3164, 0.792], ["O", 0.4847, 0.347, 0.6857], ["O", 0.8652, 0.6691, 0.8183], ["Nb", 0.6915, 0.3064, 0.7752], ["O", 0.1446, 0.6591, 0.8243], ["Be", 0.8283, 0.4789, 0.6414], ["O", 0.9198, 0.4521, 0.7931], ["Nb", 0.7217, 0.8311, 0.827], ["O", 0.6342, 0.3439, 0.966], ["Be", 0.9438, 0.0976, 0.8527], ["O", 0.9999, 0.0596, 0.8791], ["O", 0.8063, 0.484, 0.6765], ["Nb", 0.3495, 0.1329, 0.7896], ["Be", 0.9525, 0.8647, 0.9481], ["O", 0.9972, 0.3707, 0.6848], ["Nb", 0.5215, 0.7006, 0.7544], ["O", 0.7839, 0.8154, 0.8672], ["Nb", 0.9935, 0.526, 0.9113], ["O", 0.3447, 0.6853, 0.9647], ["O", 0.0333, 0.0118, 0.9644], ["Nb", 0.3369, 0.825, 0.6972], ["O", 0.7033, 0.7495, 0.7877], ["O", 0.156, 0.3122, 0.965], ["O", 0.5188, 0.8578, 0.6818], ["O", 0.3443, 0.9791, 0.6771], ["Be", 0.8485, 0.9353, 0.6471], ["O", 0.9693, 0.4635, 0.9625], ["O", 0.4972, 0.2609, 0.7594], ["O", 0.3206, 0.1719, 0.6316], ["Nb", 0.2038, 0.0134, 0.6567], ["Be", 0.648, 0.6798, 0.878], ["O", 0.8013, 0.9569, 0.6778], ["Be", 0.1748, 0.1745, 0.9522], ["O", 0.3018, 0.6396, 0.6314], ["O", 0.9132, 0.0, 0.8235], ["O", 0.1547, 0.3472, 0.6314], ["O", 0.8582, 0.1782, 0.8522], ["O", 0.3245, 0.5037, 0.9221], ["Be", 0.8212, 0.6471, 0.6719], ["O", 0.3823, 0.0051, 0.915], ["O", 0.4959, 0.4902, 0.9644], ["Nb", 0.8338, 0.3589, 0.7001], ["O", 0.7792, 0.1946, 0.795], ["Be", 0.6758, 0.1249, 0.9494], ["O", 0.743, 0.2676, 0.74], ["O", 0.4945, 0.4956, 0.6313], ["O", 0.5223, 0.0098, 0.9637], ["O", 0.7617, 0.3641, 0.8382], ["Nb", 0.4913, 0.4987, 0.672], ["Be", 0.8994, 0.3044, 0.9451], ["Nb", 0.4918, 0.6499, 0.936], ["O", 0.2016, 0.8472, 0.9648], ["O", 0.5236, 0.0014, 0.6314], ["O", 0.9765, 0.543, 0.8711], ["O", 0.1645, 0.6959, 0.9164], ["Be", 0.1748, 0.3593, 0.9294], ["O", 0.9956, 0.987, 0.6318], ["Be", 0.1518, 0.1462, 0.8914], ["O", 0.0696, 0.295, 0.7914], ["Nb", 0.6939, 0.1623, 0.8365], ["O", 0.5581, 0.6337, 0.8482], ["O", 0.9333, 0.5227, 0.727], ["Nb", 0.4471, 0.1776, 0.889], ["Nb", 0.263, 0.742, 0.7917], ["O", 0.3315, 0.1953, 0.9655], ["O", 0.6373, 0.7975, 0.9644], ["O", 0.3113, 0.4918, 0.6811], ["Nb", 0.6655, 0.0213, 0.6591], ["O", 0.9917, 0.4947, 0.6321], ["O", 0.1234, 0.0471, 0.6856], ["Nb", 0.1649, 0.4907, 0.6571], ["O", 0.638, 0.6416, 0.9108], ["O", 0.4101, 0.7453, 0.7316], ["Be", 0.7982, 0.6554, 0.7852], ["O", 0.8497, 0.7104, 0.963], ["O", 0.6932, 0.8557, 0.6313], ["Be", 0.4807, 0.331, 0.953], ["O", 0.2488, 0.3615, 0.8522], ["O", 0.6316, 0.9334, 0.8289], ["O", 0.9473, 0.7458, 0.6952], ["O", 0.1874, 0.6634, 0.6819], ["O", 0.3075, 0.9356, 0.788], ["O", 0.8242, 0.1609, 0.9651], ["O", 0.4241, 0.3656, 0.8], ["Be", 0.9112, 0.9036, 0.889], ["O", 0.6949, 0.1698, 0.6847], ["O", 0.219, 0.8552, 0.7263], ["O", 0.0269, 0.371, 0.9188]]}, "definitions": "The barrier for holes is the channel's valence edge less the insulator's, and that for electrons is the insulator's conduction edge less the channel's. By our own rule, the glass's valence edge passes over one filled level for every 20 anions, which in oxides usually puts it 0.2 to 0.7 eV under the highest, and with nitrogen can put it further. Its conduction edge passes over up to as many empty levels that are spread over fewer than ten atoms.", "run_times": ["r²SCAN and HSE06 on the channel's crystal (8 atoms): 8 s on 16 vCPUs (Intel Xeon).", "melt, quench and vibrations of the glass with PET-MAD, 6 runs (110 atoms): 2,568 to 3,094 s each on 4 vCPUs (AMD EPYC).", "r²SCAN relaxation of the glass in the DFT code, 6 runs (110 atoms): 156 to 408 s each on 16 vCPUs (AMD EPYC, Intel Xeon).", "levels of the glass in the DFT code, once with HSE06 and twice with dielectric-dependent PBE0, 6 runs (110 atoms): 236 to 438 s each on 16 vCPUs (AMD EPYC, Intel Xeon).", "melt and quench of the insulator on the channel with PET-MAD, 10 runs (290 atoms): 595 to 2,209 s each on 16 vCPUs (AMD EPYC, Intel Xeon).", "r²SCAN relaxation of the stack in the DFT code, 10 runs (386 atoms): 203 to 293 s each on 16 vCPUs (Intel Xeon)."]}